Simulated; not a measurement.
{"formula": "CoCr2Se4", "space_group": "C2/m", "property": "orbital make-up of the electronic states", "method": {"name": "r²SCAN, with Löwdin's projections of the states", "program": "our DFT code", "known_error": "In our tests on 61 crystals, our DFT code and VASP agreed within 0.05 eV on a centre and 1 point on a share nine times in ten, but another choice of orbitals often changes a share by 10 to 60% of itself, and typically moves a centre by 0.1 eV, or by 0.3 for an early metal's d and 0.7 for a metal's p."}, "notes": ["Our DFT code projects the states on free atoms' orbitals, made orthogonal by Löwdin's method, and our own script averages over energy, so counts and shares are approximate.", "A shell's centre is the mean energy of the middle 80% of its filled states, over all its element's atoms, and its marks are the means around their 10% and 90% points. Its count includes its share of the bonds, so a formally empty shell has one too.", "Energies are from the valence-band top, and states are counted down to −12 eV, or −17 for Cr 3d and Se 4p. A shell may have gaps between its marks, so its centre is a mean and needn't be a level. Weight in a distant band can pull a mark far out, and the centre too.", "The shares of the highest filled and the lowest empty state are means over any states that are degenerate with them. Those within 0.3 eV can differ, since a flatter band nearby can outweigh that state.", "The rest of the states lies in shells that aren't named, such as most elements' outer s, or in no orbital, as between the atoms. Most metals' empty p shells aren't projected on, so their neighbours' counts and shares take in part of that weight.", "These states are calculated without spin–orbit coupling, which would split Se 4p.", "The remaining notes are on the crystal's structure and ground state.", "A real form can lie above another if it is made at high pressure or temperature. DFT can also misrank two forms, as r²SCAN puts rutile above anatase, and hcp Co above bcc.", "r²SCAN's large moments can open a gap in a chalcogenide or pnictide of Fe, Co or Ni that is really a metal, as FeSe is, though a real gap may also be over twice as wide.", "r²SCAN can choose the wrong magnetic order, or give one to a crystal that really has none."], "caution": "The crystal's structure or ground state is in some doubt; see the notes after the results.", "structure": {"cell": {"a": 13.138, "b": 3.648, "c": 6.288, "beta": 118.11}, "sites": [["Co", "2a", 0, 0, 0], ["Cr", "4i", 0.2562, 0, 0.2748], ["Se", "4i", 0.1212, 0, 0.4527], ["Se", "4i", 0.3663, 0, 0.0283]], "relaxed_in": "r²SCAN", "starting_structure": "a calculated one from the Materials Project"}, "values": {"filled_shells": {"Co 3d": {"electrons_per_atom": 7.5, "centre_eV": -2.9, "lower_mark_eV": -4.9, "upper_mark_eV": -1.1}, "Cr 3d": {"electrons_per_atom": 4.8, "centre_eV": -2.4, "lower_mark_eV": -5.1, "upper_mark_eV": -1.0}, "Se 4p": {"electrons_per_atom": 4.6, "centre_eV": -3.33, "lower_mark_eV": -5.5, "upper_mark_eV": -1.0}}, "shares_within_0.3_eV_of_the_valence_band_top_percent": {"Se 4p": 73, "Cr 3d": 13, "Co 3d": 11, "the rest": 3}, "shares_within_0.3_eV_of_the_conduction_band_bottom_percent": {"Co 3d": 74, "Cr 3d": 12, "Se 4p": 10, "the rest": 4}, "shares_of_the_highest_filled_state_percent": {"Se 4p": 72, "Co 3d": 18, "Cr 3d": 7, "the rest": 3}, "shares_of_the_lowest_empty_state_percent": {"Co 3d": 77, "Cr 3d": 14, "Se 4p": 4, "the rest": 4}}, "ground_state": {"method": "r²SCAN", "program": "our DFT code", "energy_above_hull_meV_per_atom": 35, "magnetic_order": "antiferromagnetic"}, "notes_on_the_results": {"notes": ["The remaining notes are on the crystal's structure and ground state.", "The crystal lies 35 meV per atom above another structure of this formula, one from our own calculations in space group Fd-3m."]}, "run_times": {"this_property": ["Our DFT code, r²SCAN single point with density of states (14 atoms, 9×9×9 k-mesh, 16×16×16 k-mesh for the density of states, spin-polarised): 3.6 min on 16 vCPUs (AMD EPYC)."]}}